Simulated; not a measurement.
{"formula": "BaPdAuSn2", "space_group": "P4/nmm", "property": "optical response and colour of a metal", "method": {"name": "r²SCAN", "program": "dft", "known_error": "In our tests on 21 metals, its reflectance near 633 nm missed the measured one by 4 percentage points in the median, but by 19 to 28 in copper, TiN and AuAl₂, and in an earlier test by 38 in VN."}, "notes": ["The spectrum is that of independent particles, without local fields or spin–orbit coupling. The free electrons' damping isn't calculated, but taken as 0.1 eV. The transitions between bands are smeared by 0.1 eV, and their lifetimes, which would smooth peaks and dips, are left out.", "A reflectance is a flat surface's at normal incidence, and the colour is that of its mirror reflection in daylight. They and ε are means over polarisations. The film is free-standing and has that mean ε, and the sunlight is AM1.5G. The sphere is far smaller than the wavelength, and a value for a range is a mean over photon energy.", "r²SCAN puts the filled d bands of Au too high, so any transitions from them begin too low, in a true metal by some tenths of an eV.", "The lowest plasmon is taken as the first energy at which ε₁ rises through zero with an ε₂ under 2, or under 5 if that zero is sharp. The strongest peak of energy loss can lie far higher. Over 8 eV ε₁ often grazes zero, so the plasmon can be many eV wide, and another zero could have counted. Its energy hasn't been tested against measurement."], "values": {"unscreened_plasma_energy_of_free_electrons_eV": 4.33, "least_unscreened_plasma_energy_over_polarisations_eV": 2.49, "polarisation_of_plasmon_and_onset": "across c", "lowest_plasmon_eV": 11.07, "interband_onset_eV": null, "reflectance_percent": {"450 nm": 43, "550 nm": 53, "633 nm": 60, "650 nm": 60}, "permittivity_at_633_nm": {"ε1": -7.1, "ε2": 13}, "interband_ε2": {"0.5 eV": 33, "0.75 eV": 34, "1 eV": 38, "1.25 eV": 36, "1.5 eV": 17, "2 eV": 13, "3 eV": 8.3, "5 eV": 5.7}, "plasmonic_quality_−ε1/ε2_at_633_nm": 0.53, "colour_CIELAB": {"L*": 78, "a*": 5, "b*": 12, "C*": 13}, "sunlight_absorbed_by_an_opaque_piece_percent": 39, "daylight_through_a_10_nm_film_percent": 40, "width_of_hyperbolic_range_eV": 0.0, "absorption_of_a_small_sphere_in_water_um2_per_um3": {"400 to 700 nm": 25, "700 to 1350 nm": 5.4}, "mean_interband_ε2_from_800_to_2500_nm": 32}, "structure": {"origin_choice": 2, "cell": {"a": 4.817, "c": 10.997}, "sites": [["Ba", "2c", 0.25, 0.25, 0.2434], ["Pd", "2a", 0.75, 0.25, 0], ["Au", "2c", 0.25, 0.25, 0.6383], ["Sn", "2b", 0.75, 0.25, 0.5], ["Sn", "2c", 0.25, 0.25, 0.8922]], "relaxed_in": "r²SCAN", "starting_structure": "a calculated one from the Open Quantum Materials Database"}, "ground_state": {"method": "r²SCAN", "program": "dft", "energy_above_hull_meV_per_atom": 0, "magnetic_order": "none"}, "notes_on_the_results": {"notes": ["The free electrons' plasma energy is 4.33 eV (5.0 across c and 2.5 along c). The plasmon is given for light polarised across c, where the crystal conducts best. That polarisation's ε₁ first rises through zero at 5.03 eV, but with an ε₂ of 4.8 that is too damped to count as a plasmon. With such a loss a zero counts only if its width is under a fifth of its energy, and this one's width is 2.70 eV. The lowest zero that is sharp, or has little loss, is the plasmon at 11.07 eV. By axis, the lowest plasmons are: none under 8 eV (a zero at 5.03 eV is too damped) across c and 2.49 eV (a zero at 0.47 eV is too damped) along c.", "Up to 8 eV, the mean ε₂ of the transitions between bands has a local peak of 39 at 1.0 eV. For light polarised across c, the ε₂ of the transitions between bands is already over 1 at 0.3 eV, the lowest energy that is looked at, so no onset is given. A clear window, in which it stays under 1 just above the plasmon, is looked for only where the plasmon lies under 5 eV.", "At 633 nm, depending on the polarisation, it reflects 59% across c and 63% along c, a contrast of 3 points by the unrounded values.", "Between 0.5 and 5 eV, a small sphere of it in water absorbs with its most prominent peak at 2.38 eV, where its cross-section for each volume is 32 μm² per μm³ and ε is −2.2 + 5.1i for the polarisation that absorbs most. By 5 eV that cross-section has risen further, to 72. The sphere's plasmon needs ε₁ near −3.5 and a small ε₂.", "From 2.49 eV to 4.49 eV, ε₁ is negative for one polarisation and positive for another, and that is the widest of several such stretches. But to count as hyperbolic it has to be larger in size than ε₂ in both, and no such range is 0.05 eV wide. Within that stretch it comes nearest at 3.16 eV, where ε is −2.7 + 8.1i across c and 3.2 + 8.3i along c."]}, "run_times": {"this_property": ["r²SCAN single point with independent-particle optics (10 atoms, 256 k-points, 128-point k-mesh for the optics, 169 bands, k·p interpolation between the k-points): 2.3 min on 4 vCPUs (AMD EPYC)."]}}